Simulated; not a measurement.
{"formula": "La2MgO2Se2", "space_group": "P-4m2", "property": "lattice thermal conductivity", "of": {"temperature_K": 600}, "method": {"name": "the phonons' Boltzmann equation with three-phonon, four-phonon and isotope scattering, and wave-like tunnelling between branches, on forces from r²SCAN", "program": "The DFT code, phono3py 4.13 and FourPhonon 1.3, with our own scripts for the force constants", "known_error": "In our test of r²SCAN near 300 K on 44 crystals that are bonded in three dimensions, it lay typically 13% above single crystals' measured values and 50% above polycrystals', and one in ten was off by a factor of 2."}, "notes": ["The crystal is taken as perfectly ordered, and any mixing of its elements on one kind of site, as in a solid solution, would usually lower the conductivity, and greatly if their masses differ widely.", "The conductivity is a mean over directions, for the perfect lattice as it is at 0 K, whether or not that survives to this temperature.", "The force constants were fitted to the forces in 148 randomly displaced supercells, with Born charges found by perturbation theory with r²SCAN.", "The strongest bonds set the cubic forces' share, which says little of a loosely held atom.", "The carriers' medians are weighted by the heat that each mode carries, and that of the free path needn't be the product of the other two. These medians follow whichever modes still carry the heat, so more scattering can raise them.", "The carriers' speed along a direction is only its part that way, and the figures that name no direction are of the mean.", "Branches are counted from the lowest at each wavevector.", "The phonons' mesh has 1,575 wavevectors, and a listed mode's share of the heat is that of all its equivalent wavevectors together. The modes nearest Γ also stand for the longer waves that the mesh misses, so their shares, and those of the lowest frequencies, depend on the mesh.", "Tunnelling between branches is in the conductivity, and is left out of the shares of the heat and of the medians.", "Wavevectors q are in the reciprocal axes of the conventional cell.", "The remaining notes are on the crystal's structure and ground state.", "The gap in r²SCAN is typically 20 to 30% too narrow, by our tests."], "caution": "Some of these results are doubtful; see the notes after them.", "values": {"conductivity_W_per_m_K": 3.4, "conductivity_by_axis_W_per_m_K": {"a": 4.4, "b": 4.4, "c": 1.3}, "isotopically_pure_conductivity_W_per_m_K": 3.4, "conductivity_in_100_nm_grains_W_per_m_K": 2.8, "conductivity_by_axis_within_one_100_nm_grain_W_per_m_K": {"a": 3.7, "b": 3.7, "c": 0.87}, "frequency_below_which_heat_is_carried_in_100_nm_grains_cm-1": {"50%": 83, "90%": 357}, "percent_of_heat_by_the_lowest_three_branches_in_100_nm_grains": 54, "lattice_thermal_diffusivity_mm2_per_s": 1.8, "isochoric_heat_capacity_MJ_per_m3_K": 1.84, "heat_carriers": {"median_free_path_nm": 8.5, "median_speed_km_per_s": 2.3, "median_lifetime_ps": 4.3, "percent_of_heat_capacity_that_carries_half_the_heat": 4.8}, "heat_carriers_along_the_best_direction": {"median_speed_km_per_s": 1.7, "median_lifetime_ps": 3.8, "percent_of_heat_capacity_that_carries_half_the_heat": 4.4}, "heat_carriers_along_the_worst_direction": {"median_speed_km_per_s": 1.9, "median_lifetime_ps": 19, "percent_of_heat_capacity_that_carries_half_the_heat": 0.17}, "frequency_below_which_heat_is_carried_cm-1": {"50%": 73, "90%": 345}, "percent_of_heat_by_frequency_cm-1": {"0 to 50": 33, "50 to 100": 37, "100 to 150": 12, "150 to 200": 2, "200 to 250": 0, "250 to 300": 1, "300 to 350": 6, "350 to 400": 5, "over 400": 4}, "percent_of_heat_by_branch": {"1": 19, "2": 22, "3": 20, "4": 6, "5": 4, "6": 3, "7 to 21": 26}, "modes_that_carry_the_most_heat": [{"branch": 3, "at": "q = (1/15, 0, 0)", "equivalent_wavevectors": 4, "frequency_cm-1": 28, "speed_km_per_s": 5.0, "lifetime_ps": 39, "percent_of_heat": 4.0}, {"branch": 1, "at": "q = (1/15, 0, 1/7)", "equivalent_wavevectors": 8, "frequency_cm-1": 19, "speed_km_per_s": 2.5, "lifetime_ps": 68, "percent_of_heat": 2.9}, {"branch": 3, "at": "q = (0, 0, 1/7)", "equivalent_wavevectors": 2, "frequency_cm-1": 21, "speed_km_per_s": 4.1, "lifetime_ps": 61, "percent_of_heat": 1.9}, {"branch": 3, "at": "q = (1/15, 0, 1/7)", "equivalent_wavevectors": 8, "frequency_cm-1": 34, "speed_km_per_s": 4.5, "lifetime_ps": 11, "percent_of_heat": 1.5}, {"branch": 2, "at": "q = (1/15, 1/15, 0)", "equivalent_wavevectors": 4, "frequency_cm-1": 25, "speed_km_per_s": 3.1, "lifetime_ps": 45, "percent_of_heat": 1.5}, {"branch": 2, "at": "q = (2/15, 1/15, 1/7)", "equivalent_wavevectors": 16, "frequency_cm-1": 38, "speed_km_per_s": 2.9, "lifetime_ps": 13, "percent_of_heat": 1.1}, {"branch": 2, "at": "q = (1/15, 1/15, 1/7)", "equivalent_wavevectors": 8, "frequency_cm-1": 28, "speed_km_per_s": 2.9, "lifetime_ps": 20, "percent_of_heat": 1.0}, {"branch": 3, "at": "q = (1/15, 1/15, 0)", "equivalent_wavevectors": 4, "frequency_cm-1": 37, "speed_km_per_s": 4.4, "lifetime_ps": 15, "percent_of_heat": 1.0}], "heat_capacity_weighted_anharmonic_linewidth_percent_of_frequency": 3.2, "cubic_forces_at_classical_thermal_displacements_percent_of_harmonic": 23, "four_phonon_percent_of_heat_carrying_phonons_scattering": 14, "tunnelling_percent_of_conductivity": 5}, "structure": {"cell": {"a": 4.05, "c": 9.328}, "sites": [["La", "2g", 0, 0.5, 0.3675], ["Mg", "1a", 0, 0, 0], ["O", "1c", 0.5, 0.5, 0.5], ["O", "1d", 0, 0, 0.5], ["Se", "2g", 0, 0.5, 0.825]], "relaxed_in": "r²SCAN", "starting_structure": "a calculated one, made by putting other elements into a structure from the Materials Project or the Crystallography Open Database and relaxing it with the learned potential PET-OMat"}, "ground_state": {"method": "r²SCAN", "program": "dft", "energy_above_hull_meV_per_atom": 53, "magnetic_order": "none"}, "notes_on_the_results": {"notes": ["The conductivity would be 19% higher without four-phonon scattering, and 6% lower in the relaxation-time approximation.", "Our own correction for the longest sound waves, which phono3py's mesh samples poorly, gives 7% of the conductivity.", "The grains' walls are taken to scatter every phonon. The conductivity in grains includes 0.16 W/(m K) of tunnelling, which was calculated again with the walls' scattering added to the modes' widths. The values by axis within one grain include tunnelling.", "Tunnelling isn't calculated again for the mean values without four-phonon scattering and with one isotope of each element, but is held at 0.16 W/(m K).", "By the fitted force constants, the lowest optical mode at Γ is 70 cm⁻¹, moving the atoms mostly perpendicular to c, with 52% of its kinetic energy on Se, 34% on La and 12% on Mg; and the lowest mode of the waves that double the cell, at Z, is 34 cm⁻¹, moving the atoms mostly perpendicular to c, with 81% of its kinetic energy on La and 10% on Se. Under 40 cm⁻¹ the fit can be off by tens of cm⁻¹, and can hide a weak instability. A mode can be low because its atoms are heavy, so these shares needn't show which atom is held most loosely.", "A separate calculation of its harmonic spectrum, by frozen waves, found no imaginary mode at its own wavevectors."]}, "run_times": {"this_property": ["Drawing of randomly displaced supercells: 1 s on 4 vCPUs (AMD EPYC).", "r²SCAN single point, 152 runs: from 9 s (21 atoms, 6 k-points) to 31 s (35 atoms, 2×2×2 k-mesh) on 4 vCPUs (AMD EPYC), summing to 55 min.", "r²SCAN DFPT permittivity and Born charges with their ground state (7 atoms, 64 k-points, further k-points of its own for the field's response): 19 s on 4 vCPUs (AMD EPYC 9R45).", "phono3py and FourPhonon, phonon Boltzmann transport with three-phonon scattering and randomly sampled four-phonon processes, after a fit of force constants to given forces (7 atoms, 1,575 three-phonon q-points): 2.9 min on 16 vCPUs (AMD EPYC).", "Together these used 4.5 vCPU-hours."]}}